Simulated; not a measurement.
{"formula": "Ti3O", "space_group": "P-31c", "property": "shifts of the vibrations at Γ with pressure", "method": {"name": "harmonic modes at Γ, from force constants by perturbation theory in r²SCAN, in cells with 2% less and more volume, with the shape and atoms relaxed", "program": "The DFT code, with our own scripts for the modes and their slopes", "known_error": "In our only test on a metal, Sb, the slope was nearly twice the measured one, while in 14 insulators without moments, half of 62 measured slopes, all under 10 cm⁻¹ per GPa, were met within 0.4."}, "notes": ["A Grüneisen parameter is −d ln ν/d ln V, and a slope is that times the frequency over the bulk modulus, both at zero pressure and 0 K.", "In our tests, two codes' Grüneisen parameters differed by up to 0.15 for lines above 170 cm⁻¹, and mostly by up to 0.4 for those from 90 to 150, and none under 90 was compared. For a line near 90 cm⁻¹ that pressure softens fast, they were −5.9 and −4.4.", "The k-points can move a metal's low modes far: in our tests a denser mesh raised one by half in one metal, and made a large imaginary one real in another.", "The remaining notes are on the crystal's structure and ground state.", "A real form can lie above another if it is made at high pressure or temperature. DFT can also misrank two forms, as r²SCAN puts rutile above anatase, and hcp Co above bcc."], "caution": "Some of these results are doubtful; see the notes after them.", "structure": {"cell": {"a": 5.133, "c": 9.467}, "sites": [["Ti", "12i", -0.0066, 0.3273, 0.6174], ["O", "2a", 0, 0, 0.25], ["O", "2c", "1/3", "2/3", 0.25]], "relaxed_in": "r²SCAN", "starting_structure": "a measured one from the Crystallography Open Database"}, "values": {"highest_mode_slope_cm-1_per_GPa": 5.1, "highest_mode_gruneisen_parameter": 1.72, "least_gruneisen_parameter_of_modes_from_50_cm-1": 0.5, "modes": [{"frequency_cm-1": 129, "symmetry": "Eg", "allowed_in": "Raman", "gruneisen_parameter": 0.5, "slope_cm-1_per_GPa": 0.4, "kinetic_energy_and_motion": "Ti 91%"}, {"frequency_cm-1": 146, "symmetry": "Eg", "allowed_in": "Raman", "gruneisen_parameter": 0.6, "slope_cm-1_per_GPa": 0.5, "kinetic_energy_and_motion": "Ti 99%"}, {"frequency_cm-1": 150, "symmetry": "Eu", "allowed_in": "infrared", "gruneisen_parameter": 1.0, "slope_cm-1_per_GPa": 0.9, "kinetic_energy_and_motion": "Ti 99%"}, {"frequency_cm-1": 207, "symmetry": "Eu", "allowed_in": "infrared", "gruneisen_parameter": 1.34, "slope_cm-1_per_GPa": 1.7, "kinetic_energy_and_motion": "Ti 94%"}, {"frequency_cm-1": 211, "symmetry": "Eg", "allowed_in": "Raman", "gruneisen_parameter": 0.98, "slope_cm-1_per_GPa": 1.2, "kinetic_energy_and_motion": "Ti 93%"}, {"frequency_cm-1": 217, "symmetry": "Eg", "allowed_in": "Raman", "gruneisen_parameter": 1.53, "slope_cm-1_per_GPa": 2.0, "kinetic_energy_and_motion": "Ti 100%"}, {"frequency_cm-1": 218, "symmetry": "Eu", "allowed_in": "infrared", "gruneisen_parameter": 1.12, "slope_cm-1_per_GPa": 1.5, "kinetic_energy_and_motion": "Ti 96%"}, {"frequency_cm-1": 235, "symmetry": "A1u", "allowed_in": "neither Raman nor infrared", "gruneisen_parameter": 1.31, "slope_cm-1_per_GPa": 1.9, "kinetic_energy_and_motion": "Ti 100%"}, {"frequency_cm-1": 258, "symmetry": "A2g", "allowed_in": "neither Raman nor infrared", "gruneisen_parameter": 1.5, "slope_cm-1_per_GPa": 2.3, "kinetic_energy_and_motion": "Ti 97%"}, {"frequency_cm-1": 267, "symmetry": "Eu", "allowed_in": "infrared", "gruneisen_parameter": 1.75, "slope_cm-1_per_GPa": 2.8, "kinetic_energy_and_motion": "Ti 100%"}, {"frequency_cm-1": 268, "symmetry": "A2g", "allowed_in": "neither Raman nor infrared", "gruneisen_parameter": 1.33, "slope_cm-1_per_GPa": 2.1, "kinetic_energy_and_motion": "Ti 87%"}, {"frequency_cm-1": 276, "symmetry": "A2u", "allowed_in": "infrared", "gruneisen_parameter": 1.33, "slope_cm-1_per_GPa": 2.2, "kinetic_energy_and_motion": "Ti 98%"}, {"frequency_cm-1": 279, "symmetry": "A1g", "allowed_in": "Raman", "gruneisen_parameter": 1.46, "slope_cm-1_per_GPa": 2.5, "kinetic_energy_and_motion": "Ti 100%"}, {"frequency_cm-1": 282, "symmetry": "Eg", "allowed_in": "Raman", "gruneisen_parameter": 1.87, "slope_cm-1_per_GPa": 3.2, "kinetic_energy_and_motion": "Ti 100%"}, {"frequency_cm-1": 294, "symmetry": "Eg", "allowed_in": "Raman", "gruneisen_parameter": 1.2, "slope_cm-1_per_GPa": 2.1, "kinetic_energy_and_motion": "Ti 91%"}, {"frequency_cm-1": 296, "symmetry": "Eu", "allowed_in": "infrared", "gruneisen_parameter": 1.17, "slope_cm-1_per_GPa": 2.1, "kinetic_energy_and_motion": "Ti 93%"}, {"frequency_cm-1": 306, "symmetry": "A1u", "allowed_in": "neither Raman nor infrared", "gruneisen_parameter": 1.5, "slope_cm-1_per_GPa": 2.8, "kinetic_energy_and_motion": "Ti 100%"}, {"frequency_cm-1": 313, "symmetry": "A1g", "allowed_in": "Raman", "gruneisen_parameter": 1.9, "slope_cm-1_per_GPa": 3.6, "kinetic_energy_and_motion": "Ti 100%"}, {"frequency_cm-1": 319, "symmetry": "A2u", "allowed_in": "infrared", "gruneisen_parameter": 1.03, "slope_cm-1_per_GPa": 2.0, "kinetic_energy_and_motion": "Ti 94%"}, {"frequency_cm-1": 327, "symmetry": "A2g", "allowed_in": "neither Raman nor infrared", "gruneisen_parameter": 1.02, "slope_cm-1_per_GPa": 2.0, "kinetic_energy_and_motion": "Ti 92%"}, {"frequency_cm-1": 369, "symmetry": "A1u", "allowed_in": "neither Raman nor infrared", "gruneisen_parameter": 1.23, "slope_cm-1_per_GPa": 2.7, "kinetic_energy_and_motion": "Ti 100%"}, {"frequency_cm-1": 377, "symmetry": "A1g", "allowed_in": "Raman", "gruneisen_parameter": 1.3, "slope_cm-1_per_GPa": 3.0, "kinetic_energy_and_motion": "Ti 100%"}, {"frequency_cm-1": 454, "symmetry": "Eg", "allowed_in": "Raman", "gruneisen_parameter": 1.74, "slope_cm-1_per_GPa": 4.8, "kinetic_energy_and_motion": "O 86%; stretches Ti–O"}, {"frequency_cm-1": 457, "symmetry": "Eu", "allowed_in": "infrared", "gruneisen_parameter": 1.72, "slope_cm-1_per_GPa": 4.7, "kinetic_energy_and_motion": "O 85%; stretches Ti–O"}, {"frequency_cm-1": 459, "symmetry": "A2u", "allowed_in": "infrared", "gruneisen_parameter": 1.79, "slope_cm-1_per_GPa": 5.0, "kinetic_energy_and_motion": "O 94%; stretches Ti–O"}, {"frequency_cm-1": 460, "symmetry": "A2g", "allowed_in": "neither Raman nor infrared", "gruneisen_parameter": 1.84, "slope_cm-1_per_GPa": 5.1, "kinetic_energy_and_motion": "O 92%; stretches Ti–O"}, {"frequency_cm-1": 468, "symmetry": "Eg", "allowed_in": "Raman", "gruneisen_parameter": 1.79, "slope_cm-1_per_GPa": 5.0, "kinetic_energy_and_motion": "O 88%; stretches Ti–O"}, {"frequency_cm-1": 468, "symmetry": "Eu", "allowed_in": "infrared", "gruneisen_parameter": 1.79, "slope_cm-1_per_GPa": 5.0, "kinetic_energy_and_motion": "O 87%; stretches Ti–O"}, {"frequency_cm-1": 486, "symmetry": "A2u", "allowed_in": "infrared", "gruneisen_parameter": 1.72, "slope_cm-1_per_GPa": 5.0, "kinetic_energy_and_motion": "O 88%; stretches Ti–O"}, {"frequency_cm-1": 495, "symmetry": "A2g", "allowed_in": "neither Raman nor infrared", "gruneisen_parameter": 1.72, "slope_cm-1_per_GPa": 5.1, "kinetic_energy_and_motion": "O 85%, Ti 15%; stretches Ti–O"}], "bulk_modulus_GPa": 166, "percent_change_of_axes_for_1_percent_of_volume": {"a": 0.35, "c": 0.3}}, "ground_state": {"method": "r²SCAN", "program": "dft", "energy_above_hull_meV_per_atom": 6, "magnetic_order": "none"}, "notes_on_the_results": {"notes": ["If it's really a metal, free electrons largely hide the infrared lines.", "A separate calculation of its harmonic spectrum, by frozen waves, found no imaginary mode at its own wavevectors.", "The remaining notes are on the crystal's structure and ground state.", "The crystal lies 6 meV per atom above another structure of this formula, one from our own calculations in space group Cmmm."]}, "run_times": {"this_property": ["r²SCAN relaxation in a fixed cell, 5 runs (16 atoms, 600 k-points): from 12 s (2 steps) to 23 s (3 steps) on 16 vCPUs (AMD EPYC), summing to 87 s.", "r²SCAN DFPT Γ-point phonons with their ground state, 3 runs (16 atoms, 600 k-points): 29 to 37 min each on 16 vCPUs (AMD EPYC), summing to 1.7 h.", "Together these used 27 vCPU-hours."]}}